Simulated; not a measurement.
{"formula": "Cs2V4O9", "space_group": "P4_2/m", "property": "refractive index and optical absorption", "method": {"name": "r²SCAN+U by independent particles, moved to HSE06's gap, without excitons, local fields, phonons or spin–orbit coupling", "program": "dft", "known_error": "We have no test on magnets, and in our tests on 54 other crystals with direct gaps over 1.2 eV, it missed the refractive index measured below the gap by 3% on average."}, "notes": ["In a magnet one shift for all transitions is crude, and those within an ion's own shell, which colour many such crystals, are missing.", "The onsets share the error of HSE06's gap. In our tests on seven magnetic oxides of Ti or V, HSE06's gap was 0.9 to 2.2 eV wider than the measured one.", "The remaining notes are on the crystal's structure and ground state.", "r²SCAN+U can choose the wrong magnetic order, or give one to a crystal that really has none.", "A U can give moments to a compound with one d electron that really has none, as it does the metal SrVO₃, and VO₂, whose ions really pair."], "caution": "The crystal's structure or ground state is in some doubt; see the notes after the results.", "structure": {"cell": {"a": 5.731, "c": 15.281}, "sites": [["Cs", "4j", 0.2516, 0.2707, 0], ["V", "8k", 0.1426, 0.2897, 0.2983], ["O", "2e", 0, 0, 0.25], ["O", "8k", 0.1849, 0.621, 0.2828], ["O", "8k", 0.2149, 0.2362, 0.3994]], "relaxed_in": "r²SCAN+U (U = 1 eV on V)", "starting_structure": "a calculated one from the Materials Project"}, "values": {"refractive_index_at_long_wavelengths": 1.87, "electronic_permittivity": 3.5, "refractive_index_at_589_nm": 1.91, "refractive_index_at_589_nm_by_polarisation": {"across c": 1.86, "along c": 2.0}, "birefringence_at_long_wavelengths": 0.139, "birefringence_at_589_nm": 0.142, "abbe_number": 29, "onset_of_direct_absorption_at_1_per_μm_eV": 3.8, "onset_above_band_gap_eV": 0.0, "onset_of_direct_absorption_at_10_per_μm_eV": 4.31, "direct_absorption_at_589_nm_per_μm": 0, "efficiency_of_an_ideal_solar_cell_0.5_μm_thick_by_direct_absorption_percent": 0.2}, "ground_state": {"method": "r²SCAN+U", "program": "dft", "energy_above_hull_meV_per_atom": 0, "magnetic_order": "antiferromagnetic", "kind_of_order_is_decided_in_this_method": false}, "notes_on_the_results": {"notes": ["Every transition is moved up by 1.58 eV, which makes the least direct gap 3.80 eV, as in HSE06. That is also its band gap.", "The transition across r²SCAN+U's least direct gap is weak: its Kane energy 2|p|²/m is 0.03 eV, as a mean over polarisations (0.04 across c and 0.00 along c). Several states lie at each end, and the Kane energy is summed over those at one end. The first transition at that point whose mean Kane energy is 1 eV or more lies 2.75 eV higher.", "Some polarisation reaches 1 per μm at 3.80 eV, and at 4.17 eV all of them do, a spread of 0.37 eV. By axis, it is first reached at 3.80 eV across c and 4.07 eV along c. In between, the strongest absorption falls back to 0.66 per μm, at 4.05 eV.", "Up to 11 eV, the mean ε₂, smoothed, has peaks of 0.87 at 4.4 eV, 0.96 at 5.2 eV, 4.8 at 7.6 eV and 5.2 at 8.6 eV.", "The remaining notes are on the crystal's structure and ground state.", "The magnetic order is undecided, since the lowest states are too close to rank with confidence."]}, "run_times": {"this_property": ["HSE06 single point with band energies (60 atoms, 4 k-points, bands at 5 k-points, spin-polarised): 2.9 min on 32 vCPUs (AMD EPYC).", "r²SCAN+U single point with independent-particle optics (60 atoms, 75 k-points, 282 empty bands, spin-polarised): 66 min on 32 vCPUs (AMD EPYC).", "r²SCAN+U single point with independent-particle optics (60 atoms, 75 k-points, 1 k-point for the optics, 169 empty bands, spin-polarised): 2.4 min on 16 vCPUs (AMD EPYC).", "Together these used 38 vCPU-hours."]}}